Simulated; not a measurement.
{"formula": "NaInGa2Cl8", "space_group": "P-3", "property": "band gap", "method": {"name": "HSE06, without phonons or spin–orbit coupling, but for the values that name the coupling", "program": "dft"}, "notes": ["HSE06's band edges were sought on its k-mesh, at points where the ground state's bands lie at or near their edges, and where its own levels pointed to a narrower gap. So a place that symmetry doesn't fix is usually taken from those bands, and is only rough.", "Coordinates of k are in the reciprocal axes of the conventional cell."], "structure": {"cell": {"a": 6.297, "c": 9.238}, "sites": [["Na", "1a", 0, 0, 0], ["In", "1b", 0, 0, 0.5], ["Ga", "2d", "1/3", "2/3", 0.2594], ["Cl", "2d", "1/3", "2/3", 0.4952], ["Cl", "6g", 0.001, 0.339, 0.187]], "relaxed_in": "r²SCAN+rVV10", "starting_structure": "a calculated one from the Alexandria database"}, "values": {"band_gap_eV": 5.53, "gap_type": "indirect", "valence_top_at": "M", "conduction_bottom_at": "A", "least_direct_gap_eV": 5.74, "least_direct_gap_at": "near k = (0.39, −0.03, 0.03)", "band_gap_with_spin_orbit_eV": 5.49}, "ground_state": {"method": "r²SCAN+rVV10", "program": "dft", "energy_above_hull_meV_per_atom": 5, "band_gap_eV": 4.85, "magnetic_order": "none"}, "notes_on_the_results": {"notes": ["The gap with spin–orbit coupling is HSE06's, less the 0.04 eV that the coupling takes from the gap in r²SCAN on this structure."], "on_the_method": {"known_error": "In our tests on ten ionic halides to which it gave 4 to 6 eV, HSE06 was 1.1 to 2.6 eV narrower than the measured band gap."}}, "run_times": {"this_property": ["HSE06 single point with band energies (12 atoms, 18 k-points, bands at 4 k-points): 26 s on 16 vCPUs (Intel Xeon).", "r²SCAN single point, 2 runs (12 atoms): 15 s (36 k-points) and 19 s (150 k-points) on 4 vCPUs (Intel Xeon).", "r²SCAN single point with band energies, 3 runs (12 atoms, 36 k-points): from 11 s (bands at 15 k-points) to 32 s (bands at 33 k-points) on 4 vCPUs (Intel Xeon), summing to 74 s.", "r²SCAN+SOC single point with band energies (12 atoms, 36 k-points, with a search for the band edges over many further k-points): 18 s on 16 vCPUs (Intel Xeon).", "Together these used 19 vCPU-minutes.", "Of these, the runs added for a study of the band edges with spin–orbit coupling (methods run: r²SCAN, r²SCAN+SOC) used 12 vCPU-minutes.", "A calculation may also rest on runs that weren't added for it."]}}